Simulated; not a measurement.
{"fragment": "CH3CH(CH3)CH(CH3)CH3", "formula": "C6H14", "face": "Ru(0001)", "about": "Part of a network of reactions for the thermal atomic layer deposition of Ru on itself. The slab was cut from the crystal at rev-vdW-DF2's lattice (a = 2.711, c = 4.276 Å), and is 6.4 Å thick, with its lowest 50% of atoms held. In rev-vdW-DF2's tests of this slab with Cl, CO and an adatom, a finer k-mesh than the energies' moved an energy of adsorption by up to 0.01 eV (0.5%), a wider cell (where the site was the same) by 0.01 eV (0.6%), and more held layers by 0.07 eV (3.3%), where the percentages are of those energies' mean size.", "method": "Plane-wave PAW DFT. rev-vdW-DF2 made the structures and vibrations, from starts that learned potentials proposed, and r²SCAN+rVV10, optB88-vdW and RPBE are single points on those structures. optB88-vdW is close kin to rev-vdW-DF2, so their agreement shows little, and RPBE has no dispersion, so it binds large fragments too weakly. A star marks what is adsorbed. Each fragment is alone in its cell on a clean face, where a film that grows is crowded and rough. Energies are electronic, with no zero-point energy unless they say so. The slab is Ru64, with its lowest 32 atoms held, in a cell of 1.02 nm² by 25 Å, with a dipole correction. Its k-mesh is 2×2 shifted for structures and 3×3 shifted for energies, which are extrapolated from a Gaussian smearing of 0.2 eV. Each energy had a search for lower electronic states. rev-vdW-DF2's also tested for a magnet, and the other methods have spin only where it found one. Free molecules and solids were relaxed in rev-vdW-DF2 too, in cells and meshes of their own, and each method has one cutoff for them and the slab. Atoms count as bonded within 1.22 times the sum of their covalent radii plus 0.1 Å, and hollows of different stacking aren't told apart. Wavenumbers are with the slab held still, so by the reduced mass the stretch of a bond to one of its atoms is too low, by up to about half where that atom is much the lighter.", "search": "The learned potential PET-MAD relaxed 64 starts, which were made by docking it at random sites. It then tried 32 changes to the lowest. Another learned potential relaxed 96 more starts. DFT relaxed 5 of the proposed structures.", "known_errors": ["Against 9 binding energies of H, O and small molecules on Ru, Rh and Ir, derived from measurements, the mean absolute error was 0.33 eV (29% of the mean size) in rev-vdW-DF2, 0.49 (43%) in r²SCAN+rVV10, 0.33 (29%) in optB88-vdW and 0.29 (25%) in RPBE. In rev-vdW-DF2, all of them were too strong. RPBE's error is mostly that of NH₃ and two alkanes, which it binds too weakly or not at all. In rev-vdW-DF2, 7 differences between them of over 0.2 eV (0.61 on average) were 25% off, and 100% had the right sign. So rev-vdW-DF2 missed our pass mark (0.2 eV and 25%, with differences under 50% off and 85% right in sign). Trends between faces are barely tested. No measured case had a halogen, a precursor or a large ligand, or was on Mo or a compound.", "A random 75 early fragments were searched again, about three times as hard and from another seed. In rev-vdW-DF2 that found a state over 0.1 eV lower (3% of a mean formation energy) in 6 of them, by at most 0.8 eV. The larger ones among them had had about 50 to 65 starts on PET-MAD, where later ones have 112."], "adsorption_energy_eV": {"reaction": "CH3CH(CH3)CH(CH3)CH3(g) → CH3CH(CH3)CH(CH3)CH3*", "rev-vdW-DF2": -0.69, "r²SCAN+rVV10": -0.89, "optB88-vdW": -0.81, "RPBE": 0.47, "range": "1.36 eV, 190% of their mean size (0.20 eV without RPBE)", "signs": "differ, but only by RPBE's"}, "formation_energy_eV": {"reaction": "6 CH4(g) → CH3CH(CH3)CH(CH3)CH3* + 5 H2(g)", "rev-vdW-DF2": 2.47, "r²SCAN+rVV10": 2.7, "optB88-vdW": 2.36, "RPBE": 4.54, "range": "2.18 eV, 72% of their mean size (0.34 eV without RPBE)", "signs": "agree"}, "desorption": {"about": "Whole, by detailed balance with an ideal gas, assuming that every collision sticks with no barrier, on 15 sites a nm². It may react sooner. The adsorbate's atoms vibrate harmonically on a rigid slab, with imaginary modes and those under 50 cm⁻¹ raised to that, which understates the entropy of what is loosely bound.", "°C": [200, 300, 400], "rev-vdW-DF2_zero_point_change_on_adsorbing_eV": -0.07, "free_energy_of_adsorption_at_10_Pa_eV": {"rev-vdW-DF2": [0.44, 0.68, 0.92], "r²SCAN+rVV10": [0.24, 0.48, 0.72], "optB88-vdW": [0.32, 0.56, 0.8]}, "log10_rate_constant_per_s": {"rev-vdW-DF2": [8.7, 9.9, 10.7], "r²SCAN+rVV10": [6.5, 8.1, 9.2], "optB88-vdW": [7.4, 8.9, 9.9], "range": [2.2, 1.8, 1.5]}, "unbound_at_this_structure_or_too_weakly_bound_for_a_rate_in": ["RPBE"]}, "in_rev-vdW-DF2": {"bonded": "no bond to the slab", "bonds_to_the_slab_Å": "none, and the nearest contact is 2.08 Å", "own_bonds_Å": {"C1–C5": 1.53, "C5–H6": 1.14, "C5–C7": 1.53, "C5–C11": 1.54, "C11–C13": 1.53, "C11–C17": 1.53}, "bader_charge_e": 0.01, "bader_charges_e": {"C1": 0.02, "C5": 0.06, "C7": 0.02, "C11": 0.07, "C13": 0.02, "C17": 0.02}, "work_function_eV": {"clean": 5.3, "with_it": 4.46}, "largest_move_of_a_slab_atom_Å": 0.02, "wavenumbers_cm-1": "35 45 51 75 81 87 99 189 207 209 234 309 358 387 406 420 490 730 861 871 873 926 931 938 943 1054 1114 1120 1129 1152 1205 1211 1272 1277 1321 1340 1345 1364 1374 1395 1411 1420 1433 1436 1439 1458 2472 2754 2763 2864 2916 2919 2974 2976 2979 2981 2998 2998 3028 3029", "structure_Å": "C1 0.00 0.00 3.54; H2 -0.87 0.56 3.16; H3 0.90 0.45 3.08; H4 0.06 0.15 4.63; C5 -0.08 -1.49 3.22; H6 -0.24 -1.58 2.09; C7 1.25 -2.18 3.53; H8 1.41 -2.20 4.62; H9 1.29 -3.21 3.15; H10 2.09 -1.63 3.08; C11 -1.30 -2.19 3.85; H12 -1.16 -2.11 4.95; C13 -2.62 -1.51 3.49; H14 -3.48 -2.06 3.90; H15 -2.75 -1.50 2.38; H16 -2.68 -0.46 3.82; C17 -1.37 -3.68 3.49; H18 -0.50 -4.25 3.83; H19 -1.43 -3.80 2.38; H20 -2.28 -4.14 3.90"}, "run_times": ["a search for a fragment's poses with the learned potential PET-MAD (84 atoms): 251 s on 16 vCPUs (AMD EPYC).", "relaxations with a learned potential, and not DFT (84 atoms): 20 s on one shared H100.", "rev-vdW-DF2 relaxation of a slab, 6 runs (64 to 84 atoms): 29 to 244 s each on 16 vCPUs (AMD EPYC).", "rev-vdW-DF2 single point on a slab, with a search for lower electronic states, 3 runs (64 to 84 atoms): 18 to 369 s each on 16 vCPUs (AMD EPYC, Intel Xeon).", "r²SCAN+rVV10 single point on a slab, with a search for lower electronic states, 2 runs (64 to 84 atoms): 115 to 147 s each on 16 vCPUs (AMD EPYC).", "optB88-vdW single point on a slab, with a search for lower electronic states, 2 runs (64 to 84 atoms): 35 to 52 s each on 16 vCPUs (AMD EPYC).", "RPBE single point on a slab, with a search for lower electronic states, 2 runs (64 to 84 atoms): 31 to 38 s each on 16 vCPUs (AMD EPYC).", "rev-vdW-DF2 force constants of an adsorbate by finite differences in the DFT code, 4 runs (84 atoms): 348 to 378 s each on 16 vCPUs (AMD EPYC)."]}